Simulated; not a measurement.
{"formula": "Y2Au3Ga4Al", "space_group": "P-4m2", "property": "orbital make-up of the electronic states", "method": {"name": "r²SCAN, with Löwdin's projections of the states", "program": "our DFT code", "known_error": "In our tests on 61 crystals, our DFT code and VASP agreed within 0.05 eV on a centre and 1 point on a share nine times in ten, but another choice of orbitals often changes a share by 10 to 60% of itself, and typically moves a centre by 0.1 eV, or by 0.3 for an early metal's d and 0.7 for a metal's p."}, "notes": ["Our DFT code projects the states on free atoms' orbitals, made orthogonal by Löwdin's method, and our own script averages over energy, so counts and shares are approximate.", "A shell's centre is the mean energy of the middle 80% of its filled states, over all its element's atoms, and its marks are the means around their 10% and 90% points. Its count includes its share of the bonds, so a formally empty shell has one too.", "Energies are from the Fermi level, and states are counted down to −12 eV, or −17 for Y 4d, Ga 4s, Ga 4p and Al 3p. A shell may have gaps between its marks, so its centre is a mean and needn't be a level. Weight in a distant band can pull a mark far out, and the centre too.", "Densities of states are of both spins, and are converged to about 5%, except beside narrow peaks and in dips. Those at the Fermi level are averaged over about 0.1 eV, so beside a steep edge they take in its tail.", "The rest of the states lies in shells that aren't named, such as most elements' outer s, or in no orbital, as between the atoms. Most metals' empty p shells aren't projected on, so their neighbours' counts and shares take in part of that weight.", "The d shell of Y is wide enough to take in part of the neighbours' states, so its weight in the filled states and at the Fermi level can be too high.", "These states are calculated without spin–orbit coupling, which would split Au 5d."], "structure": {"cell": {"a": 4.109, "c": 11.366}, "sites": [["Y", "2g", 0, 0.5, 0.2434], ["Au", "1a", 0, 0, 0], ["Au", "2g", 0, 0.5, 0.6417], ["Ga", "1c", 0.5, 0.5, 0.5], ["Ga", "1d", 0, 0, 0.5], ["Ga", "2g", 0, 0.5, 0.8589], ["Al", "1b", 0.5, 0.5, 0]], "relaxed_in": "r²SCAN", "starting_structure": "a calculated one from the Alexandria database"}, "values": {"filled_shells": {"Y 4d": {"electrons_per_atom": 2.0, "centre_eV": -2.48, "lower_mark_eV": -7.0, "upper_mark_eV": -0.3}, "Au 5d": {"electrons_per_atom": 9.5, "centre_eV": -5.48, "lower_mark_eV": -6.6, "upper_mark_eV": -4.0}, "Ga 4s": {"electrons_per_atom": 1.1, "centre_eV": -6.94, "lower_mark_eV": -9.8, "upper_mark_eV": -2.0}, "Ga 4p": {"electrons_per_atom": 2.5, "centre_eV": -3.38, "lower_mark_eV": -7.5, "upper_mark_eV": -0.5}, "Al 3p": {"electrons_per_atom": 2.2, "centre_eV": -4.08, "lower_mark_eV": -8.6, "upper_mark_eV": -0.9}}, "states_at_the_fermi_level_per_eV_per_atom": 0.35, "mean_states_per_eV_per_atom_in_ranges_from_the_fermi_level": {"−1.5 to 0 eV": 0.45, "−0.3 to 0 eV": 0.39, "0 to 0.3 eV": 0.31, "0 to 1.5 eV": 0.25}, "shares_at_the_fermi_level_percent": {"Ga 4p": 39, "Y 4d": 36, "Au 5d": 7, "Al 3p": 5, "Ga 4s": 3, "the rest": 10}, "states_at_the_fermi_level_per_eV_per_atom_of_its_element": {"Y 4d": 0.64, "Au 5d": 0.087, "Ga 4s": 0.026, "Ga 4p": 0.35, "Al 3p": 0.17}}, "ground_state": {"method": "r²SCAN", "program": "our DFT code", "energy_above_hull_meV_per_atom": 10, "magnetic_order": "none"}, "notes_on_the_results": {"notes": ["Within 1.5 eV of the Fermi level the density of states, per eV and atom and averaged over about 0.1 eV, is highest (0.50) at −1.45 eV. Within 1.5 eV of the Fermi level it is lowest (0.20) at +0.90 eV."]}, "run_times": {"this_property": ["Our DFT code, r²SCAN single point with density of states (10 atoms, 243 k-points, 1,536-point k-mesh for the density of states): 26 s on 16 vCPUs (AMD EPYC)."]}}